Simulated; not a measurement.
{"formula": "Ga3O3(PO4)", "space_group": "R3m", "property": "Seebeck coefficient against doping and temperature", "of": {"carriers": "electrons"}, "method": {"name": "Boltzmann equation at a constant relaxation time, on r²SCAN's bands with spin–orbit coupling", "program": "The DFT code and BoltzTraP2 26.3.1"}, "notes": ["BoltzTraP2 interpolated the bands from 122 k-points that symmetry leaves distinct, and misses further points near the edges by about 2 meV.", "Each mass is that of one parabolic band with as many electrons and the same conductivity or Seebeck coefficient.", "The values without an axis are for grains of all orientations side by side.", "While one sign of carrier conducts, the coefficient depends on how the relaxation time changes with energy, and not on its length. The second set of values has scattering in proportion to the density of states, which in doped crystals missed measurements by more, nearly always falling short, and sometimes had the wrong sign.", "The highest power factor is sought among the dopings of 10¹⁷ to 10²¹ per cm³ that give the coefficient the carriers' own sign, and leave the Fermi level within 0.5 eV of the gap.", "Doping only moves the Fermi level in the static crystal's bands, which is crude at 10²¹ per cm³. Phonon drag and polarons are left out, and whether the crystal can be so doped or so heated isn't calculated.", "The remaining notes are on the crystal's structure and ground state.", "The gap in r²SCAN is typically 20 to 30% too narrow, by our tests."], "caution": "Some of these results are doubtful; see the notes after them.", "structure": {"cell": {"a": 7.904, "c": 6.739}, "sites": [["Ga", "9b", 0.1299, 0.8701, 0], ["P", "3a", 0, 0, 0.5894], ["O", "3a", 0, 0, 0.8238], ["O", "9b", 0.207, 0.793, 0.772], ["O", "9b", 0.2265, 0.7735, 0.1965]], "relaxed_in": "r²SCAN", "starting_structure": "a measured one from the Crystallography Open Database"}, "values": {"net_doping_per_cm3": [1e+18, 1e+19, 1e+20, 1e+21], "seebeck_coefficient_microvolt_per_K": {"300 K": [-361, -175, -50, null], "600 K": [-451, -258, -96, null], "900 K": [-505, -309, -133, null]}, "seebeck_coefficient_with_scattering_by_density_of_states_microvolt_per_K": {"300 K": [-312, -135, -30, null], "600 K": [-402, -211, -62, null], "900 K": [-454, -260, -92, null]}, "seebeck_coefficient_by_axis_microvolt_per_K": {"a": {"300 K": [-361, -175, -50, null], "600 K": [-451, -257, -96, null], "900 K": [-505, -309, -133, null]}, "c": {"300 K": [-361, -175, -51, null], "600 K": [-452, -258, -96, null], "900 K": [-505, -310, -134, null]}}, "conductivity_over_relaxation_time_1e18_per_ohm_m_s": {"300 K": [0.078, 0.77, 7.2, null], "600 K": [0.075, 0.75, 7.1, null], "900 K": [0.073, 0.72, 6.9, null]}, "conductivity_over_relaxation_time_by_axis_1e18_per_ohm_m_s": {"a": {"300 K": [0.075, 0.75, 7.0, null], "600 K": [0.073, 0.72, 6.8, null], "900 K": [0.071, 0.7, 6.7, null]}, "c": {"300 K": [0.082, 0.81, 7.6, null], "600 K": [0.08, 0.79, 7.5, null], "900 K": [0.077, 0.77, 7.4, null]}}, "fermi_level_above_the_conduction_band_bottom_eV": {"300 K": [-0.04, 0.03, 0.21, null], "600 K": [-0.14, -0.01, 0.2, null], "900 K": [-0.26, -0.07, 0.18, null]}, "conductivity_mass_in_electron_masses": {"300 K": [0.36, 0.37, 0.39, null], "600 K": [0.38, 0.38, 0.4, null], "900 K": [0.39, 0.39, 0.41, null]}, "seebeck_mass_in_electron_masses": {"300 K": [0.36, 0.36, 0.37, null], "600 K": [0.36, 0.36, 0.37, null], "900 K": [0.36, 0.37, 0.37, null]}, "highest_power_factor_over_relaxation_time_1e10_W_per_m_K2_s": {"300 K": 2.5, "600 K": 6.8, "900 K": 12}, "doping_at_that_power_factor_per_cm3": {"300 K": 2e+19, "600 K": 5e+19, "900 K": 1e+20}, "seebeck_coefficient_at_that_power_factor_microvolt_per_K": {"300 K": -130, "600 K": -134, "900 K": -136}, "gap_of_these_bands_eV": 4.21}, "ground_state": {"method": "r²SCAN", "program": "dft", "energy_above_hull_meV_per_atom": 0, "magnetic_order": "none"}, "notes_on_the_results": {"notes": ["The bands have a gap of 4.21 eV, against a gap of 4.21 eV without spin–orbit coupling.", "Within 0.3 eV of their bottom, the conduction bands have minima at Γ (one valley).", "A null Seebeck coefficient at one doping is where the Fermi level would lie over 0.5 eV beyond the gap, which wasn't calculated."], "on_the_method": {"known_error": "In our only tests with gaps over 1 eV in r²SCAN, on three oxides and TiCoSb, whose gaps reach 2.2 eV, it fell short of all 14 measured coefficients, typically by a third."}}, "run_times": {"this_property": ["r²SCAN+SOC single point with band energies, 3 runs (11 atoms, 100 k-points): from 9 s (bands at 22 k-points) to 14 s (bands at 85 k-points) on 16 vCPUs (AMD EPYC), summing to 35 s.", "BoltzTraP2, band interpolation and Boltzmann transport (11 atoms, 14 bands, 122 irreducible k-points): 7 s on 4 vCPUs (Intel Xeon).", "BoltzTraP2, band interpolation and search for valleys (11 atoms, 14 bands, 122 irreducible k-points): 3 s on 4 vCPUs (Intel Xeon).", "Together these used 10 vCPU-minutes."]}}